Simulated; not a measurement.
{"property": "core-level binding energies and their shifts (XPS)", "surface": "bare GaAs(110)", "species": "RuO4 (ruthenium tetroxide), adsorbed whole. Its Ru is bonded to 1 As of the surface; 2 of its O are each bonded to 1 Ga of the surface; 1 of its O is bonded to 1 As and 1 Ga of the surface. Within the slab 1 As–Ga bond opened.", "structure_from": "r²SCAN+rVV10 in our DFT code relaxed it, after a search with a learned potential. It's the lowest structure found in which the adsorbate stays whole, and its reactions, which may lead lower, weren't searched for. In that functional it lies at -2.64 eV from the clean slab and the free adsorbate.", "series": ["Core levels after adsorption of compounds of Ru on bare GaAs(110), changing the ligands", "Core levels after adsorption of RuO4 on the bare (110) faces of zinc-blende semiconductors, changing the compound"], "slab": "The slab was cut from the bulk crystal, with 5 atomic layers and a bare, relaxed back. The lowest 2 are held. Here its cell has 30 Ga, 30 As, Ru and 4 O in all, on 1.35 nm², which makes 0.74 of the added species per nm².", "definition": "A binding energy is the energy that takes one electron out of that atom's core shell, with the other electrons relaxed and the nuclei held, as in the main line of an X-ray photoelectron spectrum (XPS). It counts from the clean face's vacuum level, with the substrate's own lines held where they are on the clean face, as spectra are aligned in practice. A measured spectrum counts from the sample's Fermi level, and so lies several eV lower, so it's the distances between the lines here, the substrate's included, that compare with one. A shift is this line less the other, so that a positive one is a higher binding energy. Its initial-state part is the change in the depth of the shell's Kohn–Sham level without a hole, and its final-state part is the rest, which is negative where the hole is better screened. Satellites, multiplets and vibrations are left out.", "method": "Plane-wave PAW DFT in VASP 6.6.1, in r²SCAN, HSE06 and PBEsol, all on that one structure, with a cutoff of 450 eV, real-space projectors, Gaussian smearing of 0.05 eV, a shifted 2×2 mesh, and the Coulomb kernel cut off across the vacuum. The PAW files are Ga_d, As_GW, Ru and O. Each energy is the difference of two self-consistent total energies, with and without the hole (ΔSCF). The hole is spherical and has no spin, and the rest of the core is frozen. The runs have no spin. The electron leaves the slab. Our own classical correction turns the thin slab, with a hole in every cell, into a thick solid with one hole. It treats the hole as a charge in a layered dielectric (after Komsa and Pasquarello, Phys. Rev. Lett. 110, 095505, 2013), whose permittivity is the slab's own answer to a field in r²SCAN. With a hole the bands' fillings are held, with few or no empty bands, so VASP's warnings of too few bands and of their order are expected. The energy is minimised until a step gains under 3 meV, or for at most 16 steps (twice, if those still gain over 30), in PBEsol from the ground state's orbitals, and then in each other functional from the last one's. That aims at the state which grows out of the ground state, though where the hole pulls an empty level down, electrons can drift into it. HSE06 took one point of that mesh, plus r²SCAN's change from there to the whole mesh. Charges are Bader's, from critic2, and count the hole's own. They're only a rough guide to a shift, since a hole makes its atom's basin swell, and the border between two atoms of one element moves easily. So a species' gain of Bader electrons overstates what the hole draws from the slab, most of all where its atom is bonded to the surface. A bond here is a distance within about 0.4 Å of the sum of two covalent radii.", "scale": "The calculation gives only differences, so each functional is made to match one measured line of each element, which no shift depends on: Ru 3d5/2 at 280 eV from the Fermi level in ruthenium (as given by the X-Ray Data Booklet), with HSE06 made to match r²SCAN on RuCp2 gas instead; O 1s at 539.9 eV in H2O gas (as given by Ozaki et al., 2016); Ga 2p3/2 at 1116.4 eV from the Fermi level in gallium (as given by the X-Ray Data Booklet), with HSE06 made to match r²SCAN on GaMe3 gas instead; As 3d5/2 at 41.7 eV from the Fermi level in arsenic (as given by the X-Ray Data Booklet), with HSE06 made to match r²SCAN on AsH3 gas instead. ", "known_errors": "Our lab check was on bare and ended faces of Si, Ge, diamond and SiC, small organic molecules on Si and Ge, and bare III–V faces. r²SCAN missed 31 measured shifts between two lines of one element in one sample by 0.12 eV on average, or 25% of their mean size (HSE06 by 0.12 eV and PBEsol by 0.14 eV), and by 0.6 at most, and had the right sign in 24 of the 25 of 0.2 eV or more. It missed 6 distances between lines of unlike elements by 0.17 eV on average, or 0.06% (HSE06 by 0.16 eV and PBEsol by 0.24 eV), and by 0.3 at most. In a change of those from one species or surface to another it missed by 0.23 eV, or 25% of the changes' mean size. That met our own marks. It had no case like this one, with such a species on this sort of substrate, so these values' errors may be larger. A transition metal's own line in a compound is less sure: r²SCAN missed 6 measured shifts of Ti, Cr, Fe and Co between gases by 0.45 eV on average, or 18% (HSE06 by 0.30 eV). The scale of Ru, Ga and As is set in a metallic crystal, and carries over to other materials less well. On such scales r²SCAN's binding energies of gases were off from measurements by -0.1 to +0.1 eV for Sn, -1.2 to -0.3 eV for Ti, -1.1 to -0.3 eV for Cr, +0.3 to +0.4 eV for Fe and +0.2 to +0.9 eV for Co (at most 0.3%), and no other element was tested. A distance between such a line and another element's has that error too, and shifts between like compounds should be surer. On the molecules by which we chose the PAW files, r²SCAN's shifts differed on average from those of all-electron PySCF, whose whole core relaxes, by 0.34 eV for Ru (5%; 3 molecules; 0.07 eV in the final-state part alone), 0.03 eV for O (2%; 8 molecules; 0.05 eV in the final-state part alone), 0.04 eV for Ga (2%; 4 molecules; 0.29 eV in the final-state part alone) and 0.07 eV for As (3%; 3 molecules; 0.03 eV in the final-state part alone). In tests on a few insulators and semiconductors, a line moved by 0.03 eV on average and 0.16 at most with the holes twice as far apart, at the same coverage (21 holes, in PBEsol); by 0.03 eV on average and 0.10 at most with a thicker slab (9 holes, in PBEsol); by 0.01 eV on average and 0.08 at most with a finer k-mesh (15 holes, in PBEsol); by 0.03 eV on average and 0.13 at most with a cutoff of 600 eV and exact projectors (9 holes, in r²SCAN). Between our thin slabs of one compound, the distance of the substrate's own lines from each other varies by up to about 0.4 eV (0.7 in SrTiO₃). No shift of a surface species from a free molecule was checked against measurements, and such a one also has the error of the face's vacuum level. The lines are for this coverage, and include the field of the species in the other cells. In three PBEsol tests outside metals, a quarter of the coverage moved a line by 0.14 to 0.37 eV, or 14 to 27% of the species' change to the vacuum level. A line also depends on its structure: bonds 0.02 Å shorter moved one molecule's Hf 4f by 0.22 eV.", "doubts_on_the_structure": ["It counts as whole, but has 1 Ru–O bond stretched by over 18%, and so has gone part of the way to a reaction."], "substrate": {"about": "Its own lines are of a hole on one atom near the clean slab's middle, which is only 4 Å under its outermost atoms, moved by their initial-state shifts to the mean of that element's atoms there.", "binding_energy_eV": {"Ga 2p3/2": {"r²SCAN": 1121.82, "HSE06": 1121.84, "PBEsol": 1121.66}, "As 3d5/2": {"r²SCAN": 45.7, "HSE06": 45.74, "PBEsol": 45.76}}, "electronic_permittivity_in_the_slab's_middle_in_r²SCAN": 12.0, "change_of_the_vacuum_level_from_the_clean_face's_in_r²SCAN_eV": 0.26}, "lines": [{"line": "Ru 3d5/2", "atom": "Ru1", "which_is": "Ru in RuO4, bonded to 4 O, and to As of the surface", "atoms_like_it_with_itself": 1, "bond_lengths_ang": {"O": [1.65, 1.86, 1.89, 2.01], "surface As": [2.6]}, "height_over_the_clean_face's_outermost_heavy_atom_ang": 1.2, "doubt": "Its energy was slow to settle, probably as electrons drifted into a level that the hole pulls down. So every functional's value may include some or all of that transfer, and a measured line may be split, or lie higher. The functionals differ by over 1 eV, which is far more than usual.", "binding_energy_eV": {"r²SCAN": 288.38, "HSE06": 288.8, "PBEsol": 287.8}, "shifts": [{"from": "free RuO4's Ru bonded to 4 O", "eV": {"r²SCAN": -7.27, "HSE06": -7.41, "PBEsol": -7.04}, "initial-state_part_in_r²SCAN_eV": -3.62, "final-state_part_in_r²SCAN_eV": -3.65}], "in_r²SCAN": {"bader_charge_without_and_with_the_hole_e": [1.67, 1.23], "species'_gain_of_bader_electrons_with_the_hole": 0.92, "correction_for_the_hole's_images_already_included_eV": 2.04}}, {"line": "O 1s", "atom": "O2", "which_is": "O in RuO4, bonded to Ru, and to Ga of the surface", "atoms_like_it_with_itself": 2, "bond_lengths_ang": {"Ru": [1.89], "surface Ga": [1.89]}, "height_over_the_clean_face's_outermost_heavy_atom_ang": 0.5, "binding_energy_eV": {"r²SCAN": 534.38, "HSE06": 534.37, "PBEsol": 534.56}, "shifts": [{"from": "free RuO4's O bonded to Ru", "eV": {"r²SCAN": -4.94, "HSE06": -5.01, "PBEsol": -4.85}, "initial-state_part_in_r²SCAN_eV": -2.49, "final-state_part_in_r²SCAN_eV": -2.45}], "in_r²SCAN": {"bader_charge_without_and_with_the_hole_e": [-0.98, -0.68], "species'_gain_of_bader_electrons_with_the_hole": 0.57, "correction_for_the_hole's_images_already_included_eV": 2.14}}, {"line": "O 1s", "atom": "O3", "which_is": "O in RuO4, bonded to Ru, and to As and Ga of the surface", "atoms_like_it_with_itself": 1, "bond_lengths_ang": {"Ru": [2.01], "surface As": [1.87], "surface Ga": [1.96]}, "height_over_the_clean_face's_outermost_heavy_atom_ang": 0.6, "doubt": "Its energy was slow to settle, probably as electrons drifted into a level that the hole pulls down. So every functional's value may include some or all of that transfer, and a measured line may be split, or lie higher. ", "binding_energy_eV": {"r²SCAN": 535.89, "HSE06": 535.81, "PBEsol": 536.0}, "shifts": [{"from": "free RuO4's O bonded to Ru", "eV": {"r²SCAN": -3.44, "HSE06": -3.58, "PBEsol": -3.43}, "initial-state_part_in_r²SCAN_eV": -1.13, "final-state_part_in_r²SCAN_eV": -2.31}], "in_r²SCAN": {"bader_charge_without_and_with_the_hole_e": [-1.06, -0.72], "species'_gain_of_bader_electrons_with_the_hole": 0.58, "correction_for_the_hole's_images_already_included_eV": 2.12}}, {"line": "O 1s", "atom": "O4", "which_is": "O in RuO4, bonded to Ru", "atoms_like_it_with_itself": 1, "bond_lengths_ang": {"Ru": [1.65]}, "height_over_the_clean_face's_outermost_heavy_atom_ang": 2.8, "rerun": "So r²SCAN and HSE06 were run again from r²SCAN's own ground state, which stops sooner, with less of that transfer, and those are the values here. Where a transfer is real, the first value may be the better one. PBEsol's correction for the images takes the new dipole too. At first r²SCAN gave 535.40 eV.", "doubt": "Its energy was slow to settle, probably as electrons drifted into a level that the hole pulls down. So every functional's value may include some or all of that transfer, and a measured line may be split, or lie higher. ", "binding_energy_eV": {"r²SCAN": 535.49, "HSE06": 535.54, "PBEsol": 535.53}, "shifts": [{"from": "free RuO4's O bonded to Ru", "eV": {"r²SCAN": -3.82, "HSE06": -3.84, "PBEsol": -3.88}, "initial-state_part_in_r²SCAN_eV": -0.61, "final-state_part_in_r²SCAN_eV": -3.21}], "in_r²SCAN": {"bader_charge_without_and_with_the_hole_e": [-0.55, -0.4], "species'_gain_of_bader_electrons_with_the_hole": 0.75, "correction_for_the_hole's_images_already_included_eV": 2.15}}, {"line": "Ga 2p3/2", "atom": "Ga5", "which_is": "surface Ga bonded to 2 As, and to 2 O of the species", "atoms_like_it_with_itself": 1, "bond_lengths_ang": {"As": [2.4, 2.42], "species O": [1.89, 1.96]}, "height_over_the_clean_face's_outermost_heavy_atom_ang": -0.3, "binding_energy_eV": {"r²SCAN": 1121.79, "HSE06": 1121.84, "PBEsol": 1121.59}, "shifts": [{"from": "the substrate's own line", "eV": {"r²SCAN": -0.03, "HSE06": 0.0, "PBEsol": -0.06}, "initial-state_part_in_r²SCAN_eV": -0.57, "final-state_part_in_r²SCAN_eV": 0.54}], "in_r²SCAN": {"bader_charge_without_and_with_the_hole_e": [1.16, 1.25], "correction_for_the_hole's_images_already_included_eV": 2.05}}, {"line": "As 3d5/2", "atom": "As6", "which_is": "surface As bonded to 2 Ga, and to O of the species", "atoms_like_it_with_itself": 1, "bond_lengths_ang": {"Ga": [2.45, 2.51], "species O": [1.87]}, "height_over_the_clean_face's_outermost_heavy_atom_ang": 0.2, "binding_energy_eV": {"r²SCAN": 46.19, "HSE06": 46.25, "PBEsol": 46.19}, "shifts": [{"from": "the substrate's own line", "eV": {"r²SCAN": 0.5, "HSE06": 0.51, "PBEsol": 0.43}, "initial-state_part_in_r²SCAN_eV": 0.39, "final-state_part_in_r²SCAN_eV": 0.11}], "in_r²SCAN": {"bader_charge_without_and_with_the_hole_e": [0.13, 0.06], "correction_for_the_hole's_images_already_included_eV": 2.07}}, {"line": "Ga 2p3/2", "atom": "Ga7", "which_is": "surface Ga bonded to 3 As, and to O of the species", "atoms_like_it_with_itself": 1, "bond_lengths_ang": {"As": [2.43, 2.44, 2.45], "species O": [1.89]}, "height_over_the_clean_face's_outermost_heavy_atom_ang": -0.4, "binding_energy_eV": {"r²SCAN": 1121.42, "HSE06": 1121.43, "PBEsol": 1121.29}, "shifts": [{"from": "the substrate's own line", "eV": {"r²SCAN": -0.4, "HSE06": -0.41, "PBEsol": -0.36}, "initial-state_part_in_r²SCAN_eV": -0.66, "final-state_part_in_r²SCAN_eV": 0.26}], "in_r²SCAN": {"bader_charge_without_and_with_the_hole_e": [0.95, 0.96], "correction_for_the_hole's_images_already_included_eV": 2.09}}, {"line": "As 3d5/2", "atom": "As8", "which_is": "surface As bonded to 3 Ga, and to Ru of the species", "atoms_like_it_with_itself": 1, "bond_lengths_ang": {"Ga": [2.48, 2.49, 2.53], "species Ru": [2.6]}, "height_over_the_clean_face's_outermost_heavy_atom_ang": -0.1, "binding_energy_eV": {"r²SCAN": 46.17, "HSE06": 46.33, "PBEsol": 46.21}, "shifts": [{"from": "the substrate's own line", "eV": {"r²SCAN": 0.48, "HSE06": 0.59, "PBEsol": 0.45}, "initial-state_part_in_r²SCAN_eV": 0.57, "final-state_part_in_r²SCAN_eV": -0.09}], "in_r²SCAN": {"bader_charge_without_and_with_the_hole_e": [-0.49, -0.61], "correction_for_the_hole's_images_already_included_eV": 2.05}}], "agreement_of_the_functionals": {"shifts_whose_sign_they_agree_on": 7, "shifts_whose_sign_they_disagree_on": 0, "other_shifts_within_0.1_eV_of_zero_in_one_or_more": 1, "their_mean_span": "0.13 eV, or 5% of the shifts' mean size"}, "clean_face's_top_atoms'_binding_energies_in_r²SCAN_eV": ["As bonded to 3 Ga, 0.0 Å deep: 45.49", "Ga bonded to 3 As, 0.7 Å deep: 1122.11"], "structure": {"about": "In Å, with z along the outward normal. The atoms with lines are numbered, and the rest of the species and the slab's nearest atoms follow.", "cell_ang": [[11.98, 0.0, 0.0], [0.0, 11.295, 0.0], [0.0, 0.0, 22.0]], "atoms": ["Ru1 0.00 0.00 0.00", "O2 -1.76 -0.21 -0.65", "O3 -0.47 1.87 -0.58", "O4 -0.01 -0.29 1.63", "Ga5 -2.17 1.45 -1.47", "As6 0.59 3.36 -0.97", "Ga7 2.39 1.81 -1.59", "As8 0.23 -2.23 -1.30", "O 1.72 0.33 -0.65", "As -3.72 3.25 -1.11", "As -1.77 0.36 -3.59", "As 4.30 3.24 -1.12", "As 2.27 0.38 -3.56", "Ga -1.89 -3.41 -1.80", "Ga 2.36 -3.42 -1.80", "Ga 0.19 4.41 -3.22", "Ga 0.26 -1.00 -3.50", "As -3.85 -2.20 -1.20", "Ga -3.73 -1.10 -3.44"]}, "run_times": ["the ground state of a slab in VASP, in PBEsol and then r²SCAN, with its answer to a field (65 atoms): 748 s on 16 vCPUs (Intel Xeon).", "the ground state of a slab in VASP, in PBEsol and then r²SCAN and then HSE06 (65 atoms): 935 s on 16 vCPUs (AMD EPYC).", "a core hole of a slab in VASP, in PBEsol and then r²SCAN, 8 runs (65 atoms): 405 to 961 s each on 16 vCPUs (AMD EPYC, Intel Xeon).", "a core hole of a slab in VASP, in PBEsol and then r²SCAN and then HSE06, 8 runs (65 atoms): 753 to 1,951 s each on 16 vCPUs (AMD EPYC, Intel Xeon).", "a core hole of a slab in VASP, in r²SCAN (65 atoms): 580 s on 16 vCPUs (AMD EPYC).", "a core hole of a slab in VASP, in r²SCAN and then HSE06 (65 atoms): 919 s on 16 vCPUs (AMD EPYC)."]}